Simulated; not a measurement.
{"material": "amorphous Si₀.₆Ca₀.₄O₁.₆ on GaP", "family": "amorphous insulators on silicon, germanium and other cubic channels", "design": {"channel": "GaP", "host": "Si", "guest": "Ca", "share": 0.4, "nitrogen": 0}, "what": "one periodic stack of amorphous Si₀.₆Ca₀.₄O₁.₆ and GaP(001), with two interfaces", "formula": "Ca20Ga48O92P40Si30", "method": "A stack is periodic, with two abrupt interfaces on GaP(001), and has no native oxide, interlayer, hydrogen or fixed charge. Both of the channel's faces end in Ga. The insulator has just enough extra anions to take the electrons of the faces' cut bonds. The insulator was melted and quenched between the faces by the learned potential PET-MAD, with every mass set to 25 u, under restraints that keep the channel whole, its back bonds free of anions, the anions apart and the film unpolarised. Then r²SCAN relaxed it for up to about eight steps at one k-point, with the channel's inner planes held, and lined up the two sides by the potentials at their atoms. The insulator's edges are medians over 6 cells of the glass alone, which PET-MAD quenched and r²SCAN relaxed. They are from PBE0 with 1/ε∞ of exact exchange, in one snapshot of PET-MAD's zero-point and 300 K vibrations. The channel's edges are HSE06's at r²SCAN's lattice, with the valence edge raised as spin–orbit coupling raises r²SCAN's. The code is our DFT code, but for the channel's lattice and spin–orbit shift and the glass's ε∞, which are VASP's.", "check_against_measurements": {"summary": "This method failed its check, against internal photoemission from one group on 12 channels and photoemission from seven groups on silicon. Between channels, a change in the insulator's conduction edge over the channel's valence edge was 0.68 eV off (root mean square), where 0.5 was allowed and predicting no change gives 0.70. A change of insulator was 0.69 eV off for electrons, against 0.64, and 0.87 for holes, against 0.92. Without silica, both were about twice as far off as predicting no change. Against internal photoemission, the conduction edges of insulators other than silica lay 0.5 eV too low on silicon, on average, and 0.5 eV too high on germanium. Barriers for holes were 0.7 eV too high on average, and Al₂O₃'s and HfO₂'s on silicon 0.9 to 2.3 eV too high. Nine of the alloy channels weren't compared, SiGe among them. The channel's gap, which the barrier for electrons subtracts, is unchecked, as are the density, the permittivity and the bonds.", "properties": {}}, "caveats": ["The potential feels no long-range field, and it sets where the ions near the interface end up, and so the interface's dipole. Melting eight pairs again in r²SCAN moved their mean barriers by up to 0.7 eV, and the standard errors leave that out.", "A stack has a gap if r²SCAN gives it over 0.3 eV at its one k-point. The others are averaged in, and the mean is unsound if they are the majority.", "By our own rule, a cell is partly crystallised if its cations' strongest Bragg peak is over half a perfect crystal's. Glassy ones have 0.15 to 0.4 of it, and some lie between.", "The hybrid's gaps of these glasses can miss those of real films by about 2 eV either way. Silica's is 9.9 eV against a measured 8.9 (Afanas'ev and Stesmans, 2000)."], "this_stack": {"electron_barrier_ev": 3.086, "hole_barrier_ev": 2.562, "r2scan_gap_at_one_k_point_ev": 2.052}, "mean_of_all_stacks": {"electron_barrier_ev": 2.4, "hole_barrier_ev": 3.248, "percent_with_a_gap": 100.0}, "partly_crystallised": false, "strongest_bragg_peak_of_the_cations": 0.149, "mean_atom_of_the_channel_faces": {"bonds_to_insulator_anions": 1.812, "bonds_to_insulator_cations": 0.0, "bonds_along_the_face": 0.0, "share_with_under_four_bonds": 0.188}, "largest_force_left_ev_angstrom": 0.894, "quench_ps": 13.8, "structure_from_learned_potential": {"lattice_angstrom": [[10.9, 0.0, 0.0], [0.0, 10.9, 0.0], [0.0, 0.0, 32.796]], "sites_fractional": [["Ga", 0.0148, 0.0175, 0.4131], ["Ga", 0.2709, 0.2656, 0.4089], ["Ga", 0.9891, 0.4604, 0.4237], ["Ga", 0.2455, 0.7503, 0.3993], ["Ga", 0.5515, 0.0221, 0.4216], ["Ga", 0.7623, 0.2611, 0.4148], ["Ga", 0.4924, 0.4708, 0.4156], ["Ga", 0.7262, 0.7105, 0.4163], ["P", 0.1219, 0.3721, 0.3739], ["P", 0.3871, 0.1144, 0.3774], ["P", 0.1232, 0.8871, 0.3681], ["P", 0.3807, 0.6153, 0.3729], ["P", 0.6289, 0.3734, 0.3719], ["P", 0.8761, 0.126, 0.3729], ["P", 0.6286, 0.8684, 0.3777], ["P", 0.8813, 0.6119, 0.3784], ["Ga", 0.9998, 0.248, 0.3317], ["Ga", 0.2583, 0.0068, 0.3308], ["Ga", 0.9935, 0.7454, 0.333], ["Ga", 0.2464, 0.498, 0.3316], ["Ga", 0.5013, 0.2476, 0.3329], ["Ga", 0.7505, 0.9976, 0.3335], ["Ga", 0.5013, 0.7518, 0.3327], ["Ga", 0.7531, 0.5018, 0.3327], ["P", 0.125, 0.125, 0.2908], ["P", 0.375, 0.375, 0.2908], ["P", 0.125, 0.625, 0.2908], ["P", 0.375, 0.875, 0.2908], ["P", 0.625, 0.125, 0.2908], ["P", 0.875, 0.375, 0.2908], ["P", 0.625, 0.625, 0.2908], ["P", 0.875, 0.875, 0.2908], ["Ga", 0.0, 0.0, 0.2493], ["Ga", 0.25, 0.25, 0.2493], ["Ga", 0.0, 0.5, 0.2493], ["Ga", 0.25, 0.75, 0.2493], ["Ga", 0.5, 0.0, 0.2493], ["Ga", 0.75, 0.25, 0.2493], ["Ga", 0.5, 0.5, 0.2493], ["Ga", 0.75, 0.75, 0.2493], ["P", 0.125, 0.375, 0.2077], ["P", 0.375, 0.125, 0.2077], ["P", 0.125, 0.875, 0.2077], ["P", 0.375, 0.625, 0.2077], ["P", 0.625, 0.375, 0.2077], ["P", 0.875, 0.125, 0.2077], ["P", 0.625, 0.875, 0.2077], ["P", 0.875, 0.625, 0.2077], ["Ga", 0.0, 0.25, 0.1662], ["Ga", 0.25, 0.0, 0.1662], ["Ga", 0.0, 0.75, 0.1662], ["Ga", 0.25, 0.5, 0.1662], ["Ga", 0.5, 0.25, 0.1662], ["Ga", 0.75, 0.0, 0.1662], ["Ga", 0.5, 0.75, 0.1662], ["Ga", 0.75, 0.5, 0.1662], ["P", 0.125, 0.125, 0.1246], ["P", 0.375, 0.375, 0.1246], ["P", 0.125, 0.625, 0.1246], ["P", 0.375, 0.875, 0.1246], ["P", 0.625, 0.125, 0.1246], ["P", 0.875, 0.375, 0.1246], ["P", 0.625, 0.625, 0.1246], ["P", 0.875, 0.875, 0.1246], ["Ga", 0.0045, 0.9961, 0.0825], ["Ga", 0.2554, 0.2499, 0.0821], ["Ga", 0.9967, 0.5052, 0.0831], ["Ga", 0.2507, 0.7548, 0.0816], ["Ga", 0.4874, 0.0082, 0.0841], ["Ga", 0.7512, 0.2496, 0.0829], ["Ga", 0.5041, 0.4962, 0.0808], ["Ga", 0.7535, 0.7462, 0.0829], ["P", 0.1275, 0.3787, 0.0451], ["P", 0.3765, 0.1271, 0.0357], ["P", 0.1342, 0.8851, 0.0378], ["P", 0.3742, 0.6247, 0.0385], ["P", 0.6375, 0.3745, 0.037], ["P", 0.8803, 0.1247, 0.0429], ["P", 0.6164, 0.8815, 0.0473], ["P", 0.8802, 0.6317, 0.0387], ["Ga", 0.0053, 0.2569, 0.003], ["Ga", 0.2197, 0.038, 0.9903], ["Ga", 0.0246, 0.7466, 0.9967], ["Ga", 0.2219, 0.517, 0.0006], ["Ga", 0.533, 0.2282, 0.9969], ["Ga", 0.7428, 0.0024, 0.0075], ["Ga", 0.5138, 0.7504, 0.0049], ["Ga", 0.7953, 0.4745, 0.9963], ["Si", 0.1816, 0.4617, 0.6245], ["Si", 0.3979, 0.4019, 0.9359], ["O", 0.0273, 0.4969, 0.8057], ["O", 0.9921, 0.8591, 0.6976], ["Ca", 0.835, 0.6313, 0.6976], ["Si", 0.1362, 0.6577, 0.4795], ["O", 0.3223, 0.7651, 0.6075], ["O", 0.4966, 0.6799, 0.7823], ["O", 0.5227, 0.6452, 0.6348], ["Si", 0.3008, 0.4343, 0.8483], ["O", 0.4604, 0.2708, 0.9477], ["O", 0.3776, 0.3601, 0.4393], ["O", 0.1549, 0.7097, 0.8066], ["O", 0.0417, 0.9504, 0.5798], ["O", 0.2637, 0.4289, 0.9537], ["O", 0.6738, 0.1995, 0.542], ["Si", 0.9733, 0.9805, 0.7257], ["Si", 0.6747, 0.0783, 0.5696], ["Si", 0.9911, 0.4676, 0.7583], ["O", 0.3916, 0.0009, 0.548], ["O", 0.8756, 0.8745, 0.5268], ["O", 0.1974, 0.4144, 0.5783], ["O", 0.6751, 0.7289, 0.7328], ["Si", 0.09, 0.6043, 0.8336], ["Ca", 0.6053, 0.8379, 0.8802], ["O", 0.4945, 0.9913, 0.4744], ["Ca", 0.7876, 0.595, 0.8498], ["Si", 0.8617, 0.8902, 0.935], ["O", 0.192, 0.0952, 0.8027], ["O", 0.2343, 0.6409, 0.5176], ["O", 0.1974, 0.5315, 0.8626], ["O", 0.6863, 0.8779, 0.6394], ["O", 0.8977, 0.1316, 0.8506], ["Si", 0.2187, 0.0608, 0.754], ["Si", 0.0906, 0.1518, 0.491], ["O", 0.7626, 0.8773, 0.9715], ["O", 0.7339, 0.2396, 0.9004], ["O", 0.6206, 0.9551, 0.5442], ["O", 0.7112, 0.7539, 0.8162], ["O", 0.43, 0.4972, 0.7347], ["O", 0.7796, 0.7652, 0.4645], ["Si", 0.4859, 0.5263, 0.7788], ["Si", 0.9137, 0.5094, 0.6228], ["Si", 0.1271, 0.0389, 0.6104], ["Si", 0.8496, 0.2629, 0.8658], ["O", 0.4276, 0.1699, 0.8177], ["O", 0.1636, 0.3497, 0.6561], ["O", 0.6222, 0.0333, 0.9015], ["O", 0.2839, 0.1253, 0.8789], ["Ca", 0.3356, 0.8183, 0.8096], ["O", 0.1004, 0.2891, 0.5071], ["O", 0.614, 0.6238, 0.8857], ["Ca", 0.263, 0.4099, 0.5146], ["Si", 0.6042, 0.5995, 0.9335], ["O", 0.6805, 0.2297, 0.7689], ["O", 0.4128, 0.5901, 0.5666], ["O", 0.3729, 0.8959, 0.8712], ["Si", 0.9313, 0.992, 0.5491], ["Si", 0.588, 0.9856, 0.6513], ["O", 0.1113, 0.6168, 0.9752], ["O", 0.2063, 0.953, 0.6397], ["O", 0.9604, 0.3322, 0.8886], ["Si", 0.5962, 0.5465, 0.4878], ["O", 0.0266, 0.126, 0.6306], ["O", 0.3058, 0.5371, 0.6388], ["O", 0.8213, 0.0417, 0.5786], ["O", 0.1254, 0.9547, 0.8799], ["O", 0.8676, 0.362, 0.4452], ["Ca", 0.8795, 0.9505, 0.6444], ["Ca", 0.4938, 0.1071, 0.754], ["O", 0.881, 0.4346, 0.664], ["O", 0.8347, 0.6374, 0.6246], ["O", 0.1063, 0.1544, 0.9724], ["O", 0.4512, 0.7887, 0.5194], ["Ca", 0.2651, 0.3585, 0.7159], ["O", 0.0048, 0.7101, 0.4924], ["O", 0.8946, 0.4246, 0.5815], ["Ca", 0.9541, 0.9226, 0.8395], ["O", 0.0608, 0.551, 0.6254], ["O", 0.0938, 0.0703, 0.7274], ["O", 0.0725, 0.3591, 0.74], ["O", 0.0025, 0.595, 0.7335], ["O", 0.6674, 0.1305, 0.9735], ["O", 0.3896, 0.3908, 0.8859], ["O", 0.6156, 0.4021, 0.4795], ["Ca", 0.7782, 0.3883, 0.5273], ["O", 0.6104, 0.0888, 0.6139], ["O", 0.9897, 0.8366, 0.9511], ["Si", 0.7232, 0.11, 0.9257], ["Ca", 0.0466, 0.2816, 0.577], ["Si", 0.391, 0.6332, 0.6139], ["Ca", 0.4888, 0.6806, 0.7012], ["Si", 0.3207, 0.859, 0.6468], ["O", 0.7807, 0.3558, 0.8327], ["O", 0.4438, 0.5655, 0.4916], ["O", 0.6505, 0.1507, 0.437], ["O", 0.3103, 0.163, 0.7353], ["O", 0.4475, 0.9352, 0.6457], ["O", 0.8614, 0.0492, 0.9315], ["O", 0.5682, 0.9118, 0.778], ["O", 0.4942, 0.5067, 0.948], ["Si", 0.9054, 0.8173, 0.4821], ["Si", 0.6254, 0.7735, 0.7771], ["O", 0.6757, 0.5875, 0.5259], ["O", 0.3088, 0.775, 0.6868], ["O", 0.6065, 0.6012, 0.4395], ["O", 0.2865, 0.9783, 0.9433], ["O", 0.2043, 0.0647, 0.505], ["Si", 0.2974, 0.1122, 0.5407], ["Ca", 0.0535, 0.1434, 0.904], ["O", 0.9221, 0.948, 0.7705], ["O", 0.3881, 0.4921, 0.8142], ["O", 0.2108, 0.7532, 0.4516], ["O", 0.3646, 0.2349, 0.5273], ["Ca", 0.9839, 0.2617, 0.6855], ["Ca", 0.7389, 0.0347, 0.7506], ["Si", 0.2859, 0.1728, 0.8305], ["O", 0.8755, 0.0678, 0.7014], ["O", 0.2331, 0.3129, 0.8317], ["Ca", 0.142, 0.7528, 0.7307], ["O", 0.5585, 0.7316, 0.9531], ["O", 0.8188, 0.8451, 0.8909], ["O", 0.734, 0.549, 0.9505], ["O", 0.0954, 0.1445, 0.4409], ["Ca", 0.5055, 0.1891, 0.8809], ["O", 0.1104, 0.5243, 0.4589], ["O", 0.9704, 0.1008, 0.5178], ["Ca", 0.0374, 0.4983, 0.9209], ["Si", 0.7296, 0.3589, 0.7848], ["Si", 0.3821, 0.6594, 0.5245], ["O", 0.9868, 0.6371, 0.8669], ["Ca", 0.6761, 0.7122, 0.592], ["O", 0.9203, 0.3784, 0.9754], ["Ca", 0.5347, 0.2211, 0.4907], ["Si", 0.2663, 0.9724, 0.8941], ["O", 0.2125, 0.1263, 0.5816], ["O", 0.6014, 0.0431, 0.6961], ["Si", 0.4913, 0.9323, 0.5198], ["O", 0.6202, 0.4653, 0.7879], ["O", 0.2668, 0.9216, 0.7561], ["O", 0.9635, 0.9194, 0.4532], ["O", 0.8412, 0.4258, 0.759]]}, "structure_after_r2scan": {"lattice_angstrom": [[10.9, 0.0, 0.0], [0.0, 10.9, 0.0], [0.0, 0.0, 32.796]], "sites_fractional": [["Ga", 0.9975, 0.0093, 0.4156], ["Ga", 0.2804, 0.2731, 0.4057], ["Ga", 0.9815, 0.4578, 0.4242], ["Ga", 0.239, 0.7498, 0.4011], ["Ga", 0.5469, 0.0214, 0.423], ["Ga", 0.755, 0.258, 0.4153], ["Ga", 0.4884, 0.4767, 0.4149], ["Ga", 0.72, 0.7049, 0.4189], ["P", 0.1192, 0.3704, 0.3745], ["P", 0.3866, 0.1129, 0.377], ["P", 0.1184, 0.8885, 0.37], ["P", 0.3751, 0.6171, 0.3731], ["P", 0.6246, 0.3741, 0.3722], ["P", 0.8692, 0.1228, 0.373], ["P", 0.6263, 0.8658, 0.3794], ["P", 0.8772, 0.6122, 0.3794], ["Ga", 0.9969, 0.2442, 0.3322], ["Ga", 0.2548, 0.0046, 0.3313], ["Ga", 0.9924, 0.7453, 0.3337], ["Ga", 0.2436, 0.4962, 0.3317], ["Ga", 0.5007, 0.2474, 0.3325], ["Ga", 0.7473, 0.9946, 0.3335], ["Ga", 0.5002, 0.7515, 0.3331], ["Ga", 0.7517, 0.5008, 0.333], ["P", 0.125, 0.125, 0.2908], ["P", 0.375, 0.375, 0.2908], ["P", 0.125, 0.625, 0.2908], ["P", 0.375, 0.875, 0.2908], ["P", 0.625, 0.125, 0.2908], ["P", 0.875, 0.375, 0.2908], ["P", 0.625, 0.625, 0.2908], ["P", 0.875, 0.875, 0.2908], ["Ga", 0.0, 0.0, 0.2493], ["Ga", 0.25, 0.25, 0.2493], ["Ga", 0.0, 0.5, 0.2493], ["Ga", 0.25, 0.75, 0.2493], ["Ga", 0.5, 0.0, 0.2493], ["Ga", 0.75, 0.25, 0.2493], ["Ga", 0.5, 0.5, 0.2493], ["Ga", 0.75, 0.75, 0.2493], ["P", 0.125, 0.375, 0.2077], ["P", 0.375, 0.125, 0.2077], ["P", 0.125, 0.875, 0.2077], ["P", 0.375, 0.625, 0.2077], ["P", 0.625, 0.375, 0.2077], ["P", 0.875, 0.125, 0.2077], ["P", 0.625, 0.875, 0.2077], ["P", 0.875, 0.625, 0.2077], ["Ga", 0.0, 0.25, 0.1662], ["Ga", 0.25, 0.0, 0.1662], ["Ga", 0.0, 0.75, 0.1662], ["Ga", 0.25, 0.5, 0.1662], ["Ga", 0.5, 0.25, 0.1662], ["Ga", 0.75, 0.0, 0.1662], ["Ga", 0.5, 0.75, 0.1662], ["Ga", 0.75, 0.5, 0.1662], ["P", 0.125, 0.125, 0.1246], ["P", 0.375, 0.375, 0.1246], ["P", 0.125, 0.625, 0.1246], ["P", 0.375, 0.875, 0.1246], ["P", 0.625, 0.125, 0.1246], ["P", 0.875, 0.375, 0.1246], ["P", 0.625, 0.625, 0.1246], ["P", 0.875, 0.875, 0.1246], ["Ga", 0.0035, 0.9968, 0.0824], ["Ga", 0.2544, 0.2499, 0.0819], ["Ga", 0.9961, 0.5049, 0.0825], ["Ga", 0.2492, 0.7554, 0.0816], ["Ga", 0.4851, 0.0098, 0.0842], ["Ga", 0.7499, 0.2508, 0.0826], ["Ga", 0.5033, 0.4963, 0.0807], ["Ga", 0.7526, 0.7468, 0.0829], ["P", 0.1249, 0.3764, 0.0443], ["P", 0.3719, 0.1256, 0.0351], ["P", 0.1318, 0.8846, 0.0375], ["P", 0.3706, 0.6233, 0.039], ["P", 0.6349, 0.3745, 0.0363], ["P", 0.8783, 0.1253, 0.0427], ["P", 0.6139, 0.8811, 0.0485], ["P", 0.8772, 0.631, 0.038], ["Ga", 0.0014, 0.2554, 0.0013], ["Ga", 0.2114, 0.0378, 0.9887], ["Ga", 0.022, 0.7451, 0.9963], ["Ga", 0.2196, 0.516, 0.0001], ["Ga", 0.5289, 0.2268, 0.9967], ["Ga", 0.7389, 0.002, 0.0086], ["Ga", 0.5095, 0.7509, 0.0063], ["Ga", 0.7906, 0.4755, 0.9948], ["Si", 0.164, 0.4677, 0.6239], ["Si", 0.3937, 0.3993, 0.9352], ["O", 0.0182, 0.4933, 0.8069], ["O", 0.9457, 0.8565, 0.699], ["Ca", 0.8272, 0.6635, 0.695], ["Si", 0.1219, 0.6544, 0.4811], ["O", 0.3097, 0.7751, 0.612], ["O", 0.5038, 0.695, 0.7881], ["O", 0.5058, 0.6505, 0.6383], ["Si", 0.2998, 0.4334, 0.8472], ["O", 0.4548, 0.268, 0.9476], ["O", 0.38, 0.3622, 0.4389], ["O", 0.1402, 0.711, 0.8082], ["O", 0.0188, 0.9488, 0.5838], ["O", 0.259, 0.4267, 0.9531], ["O", 0.6396, 0.1907, 0.5457], ["Si", 0.9699, 0.9662, 0.7321], ["Si", 0.6466, 0.0675, 0.5719], ["Si", 0.9797, 0.4701, 0.7591], ["O", 0.3703, 0.9989, 0.5483], ["O", 0.8571, 0.8689, 0.5297], ["O", 0.1792, 0.4199, 0.5778], ["O", 0.6691, 0.7351, 0.7338], ["Si", 0.0839, 0.5977, 0.8342], ["Ca", 0.6063, 0.8397, 0.8749], ["O", 0.4809, 0.9956, 0.4754], ["Ca", 0.779, 0.5831, 0.8553], ["Si", 0.8563, 0.8872, 0.9364], ["O", 0.186, 0.0937, 0.8], ["O", 0.2202, 0.6362, 0.5189], ["O", 0.1924, 0.5267, 0.8623], ["O", 0.6654, 0.8702, 0.6419], ["O", 0.8617, 0.1354, 0.8439], ["Si", 0.2358, 0.0485, 0.7543], ["Si", 0.061, 0.1464, 0.4941], ["O", 0.7624, 0.8744, 0.9742], ["O", 0.7221, 0.2385, 0.9018], ["O", 0.5971, 0.9437, 0.5463], ["O", 0.7333, 0.7394, 0.8163], ["O", 0.4217, 0.523, 0.7367], ["O", 0.7637, 0.7489, 0.4693], ["Si", 0.4839, 0.5436, 0.7802], ["Si", 0.8965, 0.5106, 0.6256], ["Si", 0.1035, 0.0377, 0.6137], ["Si", 0.831, 0.264, 0.8651], ["O", 0.4221, 0.1636, 0.8175], ["O", 0.1476, 0.3541, 0.6551], ["O", 0.6146, 0.0282, 0.9025], ["O", 0.2689, 0.1224, 0.877], ["Ca", 0.3303, 0.8083, 0.813], ["O", 0.0771, 0.2828, 0.5104], ["O", 0.6008, 0.6284, 0.8858], ["Ca", 0.2373, 0.4064, 0.5136], ["Si", 0.5962, 0.6008, 0.9334], ["O", 0.6623, 0.2377, 0.7729], ["O", 0.401, 0.6027, 0.5689], ["O", 0.3718, 0.8975, 0.8714], ["Si", 0.9066, 0.9867, 0.5536], ["Si", 0.5708, 0.9785, 0.6549], ["O", 0.106, 0.6132, 0.9752], ["O", 0.1886, 0.9589, 0.6436], ["O", 0.9492, 0.3225, 0.8876], ["Si", 0.5837, 0.5423, 0.4909], ["O", 0.0041, 0.1264, 0.6345], ["O", 0.2873, 0.5428, 0.6388], ["O", 0.7932, 0.0349, 0.5824], ["O", 0.1212, 0.9408, 0.8782], ["O", 0.8591, 0.3613, 0.4428], ["Ca", 0.8347, 0.9913, 0.6573], ["Ca", 0.4963, 0.0886, 0.7529], ["O", 0.8685, 0.4466, 0.6689], ["O", 0.8137, 0.634, 0.6233], ["O", 0.0974, 0.1519, 0.9697], ["O", 0.428, 0.7888, 0.5162], ["Ca", 0.2637, 0.3632, 0.7133], ["O", 0.9925, 0.7071, 0.4957], ["O", 0.877, 0.4132, 0.5878], ["Ca", 0.9611, 0.8493, 0.8416], ["O", 0.0428, 0.5562, 0.6259], ["O", 0.1194, 0.9846, 0.7314], ["O", 0.0724, 0.3733, 0.7392], ["O", 0.9783, 0.6018, 0.737], ["O", 0.6629, 0.1278, 0.9742], ["O", 0.3851, 0.3871, 0.8853], ["O", 0.6089, 0.398, 0.4856], ["Ca", 0.7333, 0.3848, 0.5423], ["O", 0.578, 0.0763, 0.6156], ["O", 0.9881, 0.8406, 0.9518], ["Si", 0.715, 0.1071, 0.9259], ["Ca", 0.0323, 0.2807, 0.5792], ["Si", 0.3761, 0.6408, 0.6163], ["Ca", 0.4794, 0.7064, 0.7035], ["Si", 0.2976, 0.8613, 0.6526], ["O", 0.7612, 0.3667, 0.8357], ["O", 0.4307, 0.5595, 0.4937], ["O", 0.6419, 0.1514, 0.4388], ["O", 0.3, 0.1633, 0.7319], ["O", 0.4291, 0.9301, 0.6601], ["O", 0.8531, 0.0452, 0.9305], ["O", 0.6065, 0.9215, 0.7869], ["O", 0.4884, 0.5051, 0.9481], ["Si", 0.8882, 0.8093, 0.4853], ["Si", 0.6416, 0.7776, 0.78], ["O", 0.6528, 0.5881, 0.5309], ["O", 0.2775, 0.7735, 0.6912], ["O", 0.5975, 0.5943, 0.4422], ["O", 0.2792, 0.9773, 0.9422], ["O", 0.1748, 0.057, 0.5076], ["Si", 0.2717, 0.1077, 0.5415], ["Ca", 0.037, 0.1283, 0.8988], ["O", 0.9294, 0.9253, 0.7773], ["O", 0.3862, 0.5043, 0.8156], ["O", 0.1943, 0.7492, 0.4524], ["O", 0.3381, 0.2295, 0.5264], ["Ca", 0.9716, 0.2783, 0.6879], ["Ca", 0.7672, 0.0616, 0.7743], ["Si", 0.2796, 0.1701, 0.8284], ["O", 0.8959, 0.0879, 0.7179], ["O", 0.2337, 0.3132, 0.829], ["Ca", 0.1153, 0.7501, 0.7323], ["O", 0.5559, 0.73, 0.9553], ["O", 0.8126, 0.8333, 0.8935], ["O", 0.7286, 0.5475, 0.9483], ["O", 0.0579, 0.1387, 0.4449], ["Ca", 0.4951, 0.1802, 0.8806], ["O", 0.0988, 0.5199, 0.461], ["O", 0.9432, 0.097, 0.5225], ["Ca", 0.0379, 0.4857, 0.9215], ["Si", 0.7174, 0.3659, 0.7865], ["Si", 0.3675, 0.6571, 0.525], ["O", 0.9836, 0.637, 0.868], ["Ca", 0.6588, 0.7173, 0.5927], ["O", 0.917, 0.3799, 0.975], ["Ca", 0.5134, 0.2218, 0.4903], ["Si", 0.26, 0.9698, 0.893], ["O", 0.1906, 0.1227, 0.5837], ["O", 0.6182, 0.0429, 0.6959], ["Si", 0.4697, 0.9309, 0.5198], ["O", 0.6162, 0.4783, 0.7877], ["O", 0.3347, 0.9411, 0.7625], ["O", 0.9368, 0.9075, 0.4533], ["O", 0.8379, 0.4117, 0.7612]]}, "definitions": "The barrier for holes is the channel's valence edge less the insulator's, and that for electrons is the insulator's conduction edge less the channel's. By our own rule, the glass's valence edge passes over one filled level for every 20 anions, which in oxides usually puts it 0.2 to 0.7 eV under the highest, and with nitrogen can put it further. Its conduction edge passes over up to as many empty levels that are spread over fewer than ten atoms.", "run_times": ["r²SCAN and HSE06 on the channel's crystal in our DFT code (8 atoms): 15 s on 16 vCPUs (AMD EPYC).", "melt, quench and vibrations of the glass with PET-MAD, 6 runs (117 atoms): 1,856 to 2,880 s each on 4 vCPUs (AMD EPYC).", "r²SCAN relaxation of the glass in our DFT code, 6 runs (117 atoms): 149 to 402 s each on 16 vCPUs (AMD EPYC).", "levels of the glass in our DFT code, once with HSE06 and twice with dielectric-dependent PBE0, 6 runs (117 atoms): 276 to 575 s each on 16 vCPUs (AMD EPYC).", "melt and quench of the insulator on the channel with PET-MAD, 10 runs (230 atoms): 533 to 1,181 s each on 16 vCPUs (AMD EPYC, Intel Xeon).", "r²SCAN relaxation of the stack in our DFT code, 10 runs (230 atoms): 179 to 466 s each on 16 vCPUs (Intel Xeon)."]}